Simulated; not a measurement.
{"formula": "Ni2Zn3Ge", "space_group": "Fd-3m", "property": "surface energy and work function", "of": {"face": "(1 0 0)", "terminations": ["half a plane of Zn, with Zn at 0.71 Å beneath it as cut", "half a plane of Zn, with Zn at 0.71 Å beneath it as cut"]}, "method": {"name": "r²SCAN on a slab", "program": "dft", "known_error": "In our r²SCAN tests, work functions were 0.2 eV too low on average and up to 0.7 (37 faces of 16 crystals), and five elements' mean surface energies within 21% of measurement; compounds' are untested."}, "notes": ["The slab has no spin, so any moment that Ni would take up at the face is left out.", "The surface stress is rough: in our test on one face of a metal, it went from 0.8 to 1.9 N/m with the mesh and the thickness.", "The cut leaves half of one plane on each side, and a face that ends in a whole plane can have very different values.", "The cut breaks 24.2 Zn–Zn (2.80 to 2.87 Å), 20.7 Ni–Zn (2.47 to 2.79 Å), 13.8 Zn–Ge (2.80 Å), 6.9 Ni–Ge (2.36 Å) and 6.9 Ni–Ni (2.69 Å) bonds per nm², for the two new faces together.", "The slab's two sides end in the same planes, but their atoms may lie differently, so its energy and stress are their means, and any pair of numbers has one for each.", "The slab is bare and stoichiometric. A learned potential (PET-OMat) chose its cut and starting positions, from which r²SCAN relaxed it, with its middle held. A reconstruction may have been missed, and no other thickness was tried."], "values": {"mean_surface_energy_J_per_m2": 1.26, "work_function_eV": [4.34, 4.28], "mean_tensile_surface_stress_averaged_over_directions_N_per_m": 1.1, "outer_atoms_move_out_from_slab_middle_A": [{"Zn": -0.45}, {"Zn": -0.49}]}, "structure": {"origin_choice": 2, "cell": {"a": 10.756}, "sites": [["Ni", "32e", 0.2136, 0.2136, 0.2136], ["Zn", "48f", 0.441, 0.125, 0.125], ["Ge", "16c", 0, 0, 0]], "relaxed_in": "r²SCAN", "starting_structure": "a calculated one from the Materials Project", "slab": {"atoms": 48, "thickness_A": 10.8, "surface_cell": {"a": 7.61, "b": 7.61, "gamma": 90.0}}}, "ground_state": {"method": "r²SCAN", "program": "dft", "energy_above_hull_meV_per_atom": 13, "magnetic_order": "none"}, "notes_on_the_results": {"notes": ["Another cut of this face gives 1.25 J/m², as the mean of its two sides.", "Another cut of this face gives 1.29 J/m²."]}, "run_times": {"this_property": ["The learned potential PET-OMat, first guess at the structure, which DFT may not use (24 atoms): 14 s on 4 vCPUs (AMD EPYC).", "The learned potential PET-OMat, screening and relaxations of candidate slabs, 4 runs: from 84 s (at most 112 atoms, 1 face) to 2.8 min (at most 139 atoms, 3 faces) on 16 vCPUs, summing to 9.8 min.", "r²SCAN relaxation in a fixed cell (48 atoms, 25 k-points, cell with vacuum, 4 steps): 5.0 min on 4 vCPUs (Intel Xeon Platinum 8175M).", "r²SCAN relaxation in a fixed cell (48 atoms, 25 k-points, cell with vacuum, 5 steps): 6 s on one H100 GPU.", "r²SCAN relaxation in a fixed cell, 5 runs (cell with vacuum): from 31 s (48 atoms, 25 k-points, 4 steps) to 3.0 min (72 atoms, 20 k-points, 5 steps) on 16 vCPUs (AMD EPYC), summing to 7.5 min.", "r²SCAN single point, 8 runs: from 42 s (48 atoms, 64 k-points, cell with vacuum) to 3.8 min (48 atoms, 440 k-points) on 16 vCPUs, summing to 17 min.", "r²SCAN single point, 3 runs: from 2.5 min (24 atoms, 704 k-points) to 5.3 min (24 atoms, 832 k-points) on 4 vCPUs, summing to 12 min.", "Together these used 10 vCPU-hours and 6 s of an H100.", "These runs were for 7 cuts of its faces together."]}}